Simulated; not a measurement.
{"formula": "InAlSb2", "space_group": "I-42d", "property": "relaxed structure and formation energy", "method": {"name": "r²SCAN+rVV10", "program": "dft", "known_error": "On compounds with a large volume per atom in our tests, it missed measured formation enthalpies by 0.06 eV per atom and volumes by 1.7% on average."}, "notes": ["A learned potential took the relaxation's first steps, and DFT finished it. No distortion of lower symmetry was looked for, except any that an order of spins or orbitals brings, so the crystal may be unstable against one.", "The values with spin–orbit coupling rest on a further run, with no atom moved. All the others leave it out.", "The hull is built from a list of measured and predicted phases of these elements, in the same method. Most of those were relaxed by a learned potential and then loosely by DFT, which in a few left the potential's cell as it was.", "The formation energy is relative to fcc In, fcc Al and rhombohedral Sb.", "Without spin–orbit coupling, a narrow gap in r²SCAN+rVV10 of a compound of Sb, Te, Hg or Tl can be too wide as well as too narrow.", "With spin–orbit coupling a gap in r²SCAN+rVV10 is usually too narrow, so it needn't be nearer the real one than the gap without."], "values": {"formation_energy_eV_per_atom": -0.221, "energy_above_hull_meV_per_atom": 0, "cohesive_energy_eV_per_atom": 3.22, "band_gap_eV": 1.09, "gap_is_direct": true, "least_direct_gap_eV": 1.09, "density_g_per_cm3": 5.05, "volume_Å3_per_atom": 31.7, "magnetic_order": "none", "formation_energy_with_spin_orbit_eV_per_atom": -0.221, "band_gap_with_spin_orbit_eV": 0.88, "least_direct_gap_with_spin_orbit_eV": 0.88, "dimensions_of_bonding": 3, "is_polar": false, "nearest_neighbours_Å": {"Al–Sb": 2.67, "In–Sb": 2.82}, "neighbours": {"In": "4 Sb at 2.82 Å [tetrahedron]", "Al": "4 Sb at 2.67 Å [tetrahedron]", "Sb": "2 Al at 2.67 Å and 2 In at 2.82 Å"}, "lowest_mixture_of_other_formulas": [{"formula": "AlSb", "space_group": "F-43m", "share_of_atoms": 0.5, "formation_energy_eV_per_atom": -0.238, "structure_is_from": "the Materials Project"}, {"formula": "InSb", "space_group": "F-43m", "share_of_atoms": 0.5, "formation_energy_eV_per_atom": -0.201, "structure_is_from": "the Materials Project"}], "energy_above_that_mixture_meV_per_atom": -1}, "structure": {"cell": {"a": 6.335, "c": 12.638}, "sites": [["In", "4a", 0, 0, 0], ["Al", "4b", 0, 0, 0.5], ["Sb", "8d", 0.271, 0.25, 0.125]], "relaxed_in": "r²SCAN+rVV10", "before_relaxation": {"source": "a calculated one from the Alexandria database", "space_group": "I-42d", "cell": {"a": 6.427, "c": 12.813}, "sites": [["In", "4a", 0, 0, 0], ["Al", "4b", 0, 0, 0.5], ["Sb", "8d", 0.2717, 0.25, 0.125]]}}, "notes_on_the_results": {"notes": ["Another structure of this formula, one from the Materials Project in space group P-4m2, lies 8 meV per atom above the crystal.", "The relaxed crystal is itself among the listed phases, one from Alexandria.", "No moments survive from a start with parallel spins.", "The band gap is direct, at Γ."]}, "run_times": {"relaxation_and_ground_state": ["The learned potential PET-MAD, first guess at the structure, which DFT may not use (8 atoms): 18 s on 4 vCPUs (Intel Xeon).", "r²SCAN+rVV10 single point, 3 runs (8 atoms): from 17 s (3×3×3 k-mesh) to 71 s (32 k-points, spin-polarised) on 4 vCPUs, summing to 1.9 min.", "r²SCAN+rVV10 relaxation (8 atoms, 32 k-points, 5 steps): 2.2 min on 4 vCPUs (Intel Xeon).", "r²SCAN+rVV10 single point with band energies, 2 runs (8 atoms, 36 k-points): 22 s (bands at 14 k-points) and 30 s (bands at 39 k-points) on 4 vCPUs (AMD EPYC).", "r²SCAN+rVV10+SOC single point with band energies, 2 runs (8 atoms, 3×3×3 k-mesh): 27 s (bands at 8 k-points) and 76 s (with a search for the band edges) on 16 vCPUs.", "Together these used 48 vCPU-minutes."]}}